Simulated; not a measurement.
{"formula": "BaCu2O2", "space_group": "I4_1/amd", "property": "dielectric response", "method": {"name": "r²SCAN perturbation theory, at 0 K", "program": "dft", "known_error": "In our tests against measurements, in r²SCAN, electronic permittivities over 5, in transition metals' compounds, were typically 16% too high (12 crystals), and static ones under 20 in those compounds were 13% off (10, mostly measured at room temperature)."}, "notes": ["Our six compounds of Cu had electronic permittivities 15 to 38% too high.", "The indices and the reflectance, at normal incidence, hold well below the gap and above the vibrations, and the polarisability is by Clausius and Mossotti's relation. A single permittivity is a mean over directions, and the single index and the reflectance follow from the mean electronic permittivity. The principal indices are listed lowest first, and the birefringence is their spread.", "Tensors have x along a and y in the plane of a and b, and a Born tensor is that of the atom at its site's listed position, with a row for each direction of the field.", "The listed frequencies are harmonic, at Γ and transverse, with each degenerate set given once. Stability away from Γ wasn't calculated.", "The remaining notes are on the crystal's structure and ground state.", "r²SCAN puts Cu's and Ag's filled d levels too high, so such a compound's gap is typically 0.8 to 1.5 eV too narrow, and can close."], "structure": {"origin_choice": 2, "cell": {"a": 5.729, "c": 10.034}, "sites": [["Ba", "4a", 0, 0.75, 0.125], ["Cu", "8d", 0, 0, 0.5], ["O", "8e", 0, 0.25, 0.1372]], "relaxed_in": "r²SCAN", "starting_structure": "a measured one from the Crystallography Open Database"}, "values": {"static_permittivity": 14.7, "electronic_permittivity": 5.54, "ionic_permittivity": 9.15, "refractive_index": 2.35, "principal_refractive_indices": [2.331, 2.366, 2.366], "birefringence": 0.034, "reflectance_below_the_gap": 0.163, "electronic_polarisability_Å3_per_formula_unit": 11.8, "static_permittivity_tensor": [[16.5, 0, 0], [0, 16.5, 0], [0, 0, 11.0]], "electronic_permittivity_tensor": [[5.6, 0, 0], [0, 5.6, 0], [0, 0, 5.44]], "born_charges_e": [{"site": "Ba", "mean": 3.03, "tensor": [[2.94, 0, 0], [0, 2.94, 0], [0, 0, 3.21]]}, {"site": "Cu", "mean": 0.48, "tensor": [[-0.27, 0, 0], [0, 1.09, 0.66], [0, 0.41, 0.62]]}, {"site": "O", "mean": -2.0, "tensor": [[-2.13, 0, 0], [0, -1.63, 0], [0, 0, -2.23]]}], "infrared_active_frequencies_cm-1": [50, 105, 105, 117, 200, 257, 568, 612], "permittivity_that_each_adds": [2.62, 0.84, 2.88, 0.69, 0.68, 0.8, 0.33, 0.3], "other_optical_frequencies_cm-1": [68, 90, 126, 132, 134, 144, 199, 483, 496, 548, 582], "highest_polar_longitudinal_frequency_cm-1": 638}, "ground_state": {"method": "r²SCAN", "program": "dft", "energy_above_hull_meV_per_atom": 0, "magnetic_order": "none"}, "notes_on_the_results": {"notes": ["Of the 9.15 that the ions add to the mean permittivity, 2.88 comes from the vibration at 105 cm⁻¹ (kinetic energy 65% Cu, 25% Ba and 10% O), 2.62 from that at 50 cm⁻¹ (75% Cu and 18% Ba) and 0.84 from that at 105 cm⁻¹ (55% Cu and 44% Ba). The polar vibrations' mean frequency, weighted by what each adds and taken over inverse squares, is 79 cm⁻¹.", "The lowest optical vibration's kinetic energy is 75% Cu and 18% Ba, and the highest one's 73% O and 27% Cu.", "The structure's symmetry forbids piezoelectricity."]}, "run_times": {"this_property": ["r²SCAN DFPT Γ-point phonons, permittivity and Born charges with their ground state (10 atoms, 5×5×5 k-mesh, 6×6×6 k-mesh for the field's response in a reduced basis): 4.8 min on 16 vCPUs (AMD EPYC)."]}}